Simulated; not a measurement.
{"formula": "RbAg2Pb2F7", "space_group": "Immm", "property": "refractive index and optical absorption", "method": {"name": "r²SCAN by independent particles, moved to HSE06's gap, without excitons, local fields, phonons or spin–orbit coupling", "program": "dft", "known_error": "In our tests on 54 crystals with direct gaps over 1.2 eV, it missed the refractive index measured below the gap by 3% on average, while Abbe numbers were about a quarter too high, and absorption near the edge was often only half the measured."}, "notes": ["If p, d or f levels of Pb form a band edge, spin–orbit coupling mixes them, which can brighten a weak or forbidden transition, though not one that parity forbids.", "The onsets share the error of HSE06's gap. In our tests on 80 compounds of Cu or Ag, HSE06 missed the measured gap by 0.35 eV on average, and was usually too narrow.", "In our tests on five halides of Tl or Pb, HSE06's gap with the coupling was 0.4 to 1.0 eV narrower than the measured one.", "Coordinates of k are in the reciprocal axes of the conventional cell.", "The remaining notes are on the crystal's structure and ground state.", "r²SCAN puts Cu's and Ag's filled d levels too high, so such a compound's gap is typically 1 to 2 eV too narrow, and can close."], "caution": "Some of these results are doubtful; see the notes after them.", "values": {"refractive_index_at_long_wavelengths": 1.77, "electronic_permittivity": 3.14, "refractive_index_at_589_nm": 1.81, "refractive_index_at_589_nm_by_polarisation": {"along a": 1.79, "along b": 1.85, "along c": 1.8}, "birefringence_at_long_wavelengths": 0.051, "birefringence_at_589_nm": 0.06, "abbe_number": 26, "onset_of_direct_absorption_at_1_per_μm_eV": 4.29, "onset_above_band_gap_eV": 1.52, "onset_of_direct_absorption_at_10_per_μm_eV": 4.86, "direct_absorption_at_589_nm_per_μm": 0, "efficiency_of_an_ideal_solar_cell_0.5_μm_thick_by_direct_absorption_percent": 0.0}, "structure": {"cell": {"a": 4.574, "b": 4.73, "c": 19.832}, "sites": [["Rb", "2a", 0, 0, 0], ["Ag", "4j", 0.5, 0, 0.2252], ["Pb", "4i", 0, 0, 0.3852], ["F", "2c", 0.5, 0.5, 0], ["F", "4i", 0, 0, 0.2338], ["F", "4j", 0.5, 0, 0.0946], ["F", "4j", 0.5, 0, 0.4118]], "relaxed_in": "r²SCAN", "starting_structure": "a calculated one from the Alexandria database"}, "ground_state": {"method": "r²SCAN", "program": "dft", "energy_above_hull_meV_per_atom": 49, "magnetic_order": "none"}, "notes_on_the_results": {"notes": ["Every transition is moved up by 1.29 eV, which makes the least direct gap 4.28 eV, as in HSE06. The band gap in HSE06 is 2.77 eV, and without phonons nothing is absorbed between the two.", "The transition across r²SCAN's least direct gap, at a point near k = (0.04, 0.04, 0), is weak: its Kane energy 2|p|²/m is 0.06 eV, as a mean over polarisations (0.10 along a, 0.07 along b and 0.00 along c). The first transition at that point whose mean Kane energy is 1 eV or more lies 2.38 eV higher.", "The polarisations' onsets lie close together: their spread, from where one reaches 1 per μm to where all do, is 0.07 eV.", "Up to 11 eV, the mean ε₂, smoothed by 0.1 eV, has peaks of 3.0 at 5.5 eV, 2.8 at 6.6 eV and 2.9 at 7.6 eV.", "Sunlight (AM1.5G) offers 3.3 mA/cm² above the band gap of 2.77 eV, of which a film 500 nm thick on a mirror, with no reflection at its front, absorbs 0.0 by direct transitions. With only the radiative loss of a perfect absorber with that gap, a film's efficiency would be 0.0%. With so indirect a gap a real film also absorbs with a phonon's help, as silicon does, and could be far more efficient.", "Spin–orbit coupling, which is left out, narrows the least direct gap by 0.09 eV, and may move the onsets by as much."]}, "run_times": {"this_property": ["HSE06 single point with band energies (12 atoms, 64 k-points, bands at 4 k-points): 20 s on 16 vCPUs (Intel Xeon).", "r²SCAN single point with independent-particle optics (12 atoms, 72 k-points, 105 bands, k·p interpolation between the k-points): 70 s on 4 vCPUs (Intel Xeon).", "r²SCAN single point with independent-particle optics (12 atoms, 72 k-points, 1 k-point for the optics, 22 empty bands): 27 s on 4 vCPUs (Intel Xeon).", "Together these used 12 vCPU-minutes."]}}